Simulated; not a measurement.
{"formula": "ZnMnO3", "space_group": "Pnma", "property": "band gap", "method": {"name": "HSE06, without phonons or spin–orbit coupling", "program": "dft", "known_error": "In our tests on 44 magnetic insulators of 3d metals, HSE06 missed the measured gap, mostly an edge of absorption, by 0.7 eV on average, and was usually too wide."}, "notes": ["The least direct gap is taken within one spin.", "HSE06's band edges were sought on its k-mesh, at points where the ground state's bands lie at or near their edges, and where its own levels pointed to a narrower gap. So a place that symmetry doesn't fix is usually taken from those bands, and is only rough.", "Excitations within a partly filled d shell can absorb light far below this gap.", "Coordinates of k are in the reciprocal axes of the conventional cell.", "The remaining notes are on the crystal's structure and ground state.", "r²SCAN+U can choose the wrong magnetic order, or give one to a crystal that really has none."], "caution": "The crystal's structure or ground state is in some doubt; see the notes after the results.", "values": {"band_gap_eV": 2.99, "gap_type": "indirect", "valence_top_at": "zone-boundary point k = (0, 0, 0.5)", "conduction_bottom_at": "near k = (0.33, 0.3, 0)", "least_direct_gap_eV": 3.09, "least_direct_gap_at": "zone-boundary point k = (0.5, 0, 0.5)", "sizes_of_the_largest_moments_within_atomic_spheres_μB": {"Mn": 2.65}}, "structure": {"cell": {"a": 9.446, "b": 2.934, "c": 8.053}, "sites": [["Zn", "4c", 0.1095, 0.25, 0.0943], ["Mn", "4c", 0.0694, 0.25, 0.6334], ["O", "4c", 0.025, 0.25, 0.8601], ["O", "4c", 0.0631, 0.25, 0.3947], ["O", "4c", 0.3037, 0.25, 0.1434]], "relaxed_in": "r²SCAN+U (U = 1.7 eV on Mn)", "starting_structure": "a calculated one from the Alexandria database"}, "ground_state": {"method": "r²SCAN+U", "program": "dft", "energy_above_hull_meV_per_atom": 88, "band_gap_eV": 1.76, "magnetic_order": "ferromagnetic", "kind_of_order_is_decided_in_this_method": false}, "notes_on_the_results": {"notes": ["Both edges belong to the majority spin.", "The remaining notes are on the crystal's structure and ground state.", "Another structure of this formula, one from the Materials Project in space group R-3, lies 81 meV per atom below the crystal.", "The magnetic order is undecided, since the lowest states are too close to rank with confidence.", "The gap depends on the order: in r²SCAN+U and on the same k-points, another state, with opposed spins and no net moment, has a gap that is 0.07 eV wider."]}, "run_times": {"this_property": ["HSE06 single point with band energies (20 atoms, 63 k-points, bands at 10 k-points, spin-polarised): 54 s on 16 vCPUs (AMD EPYC)."]}}